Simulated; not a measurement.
{"formula": "CsVO3", "space_group": "Pbcm", "property": "relaxed structure and ground state", "method": {"name": "PBE0", "program": "dft", "in_general": "The crystal is relaxed with density functional theory in a plane-wave PAW code, using PBE0, a hybrid functional with a quarter of exact exchange, with spin. DFT starts from a learned potential's guess (PET-MAD or PET-OMat) where that lies near the starting structure, and from the starting structure too where the guess goes far. A few collinear magnetic orders are tried wherever a moment survives, and the relaxation keeps the starting symmetry unless such an order lowers it. All this is at 0 K, for perfectly ordered crystals, without zero-point energy, spin–orbit coupling, a Hubbard U or long-range dispersion forces. Here r²SCAN relaxes each crystal first and searches its magnetic orders. PBE0 then relaxes it again on a coarser k-mesh, and its energy is corrected to the usual mesh by the change that r²SCAN shows between the two. In HSE06, where we tested it, that leaves an error of about 2 meV per atom in an insulator, and up to 20 in a metal. Where both functionals give a crystal no moments and a gap of over 0.15 eV, and r²SCAN shows that the coarser mesh displaces its structure, that is corrected in the same way."}, "structure": {"cell": {"a": 5.866, "b": 13.211, "c": 5.691}, "sites": [["Cs", "4d", 0.1855, 0.1002, 0.25], ["V", "4d", 0.3701, 0.8254, 0.25], ["O", "4c", 0.5551, 0.25, 0], ["O", "4d", 0.1022, 0.8577, 0.25], ["O", "4d", 0.4743, 0.4266, 0.25]], "relaxed_in": "PBE0", "starting_structure": "a measured one from the Crystallography Open Database", "before_relaxation": {"space_group": "Pbcm", "cell": {"a": 5.393, "b": 12.249, "c": 5.786}, "sites": [["Cs", "4d", 0.0817, 0.099, 0.25], ["V", "4d", 0.4511, 0.8277, 0.25], ["O", "4c", 0.4545, 0.25, 0], ["O", "4d", 0.1512, 0.8459, 0.25], ["O", "4d", 0.4099, 0.4467, 0.25]]}}, "values": {"volume_Å3_per_atom": 22.05, "density_g_per_cm3": 3.49, "band_gap_eV": 5.5, "least_direct_gap_eV": 5.55, "magnetic_order": "none"}, "measured": ["Measured at an unlisted temperature: a = 5.393 Å, b = 12.249 Å and c = 5.786 Å (Hawthorne and Calvo, Journal of Solid State Chemistry 22, 157, 1977; COD 1527493). The relaxed volume is 15.4% larger. In the measured cell, the relaxed fractional coordinates put the farthest atom 0.56 Å from its measured place."], "notes_on_the_results": {"notes": ["Relaxed CsVO₃: space group Pbcm, 20 atoms in the primitive cell, 22.05 Å³ per atom, 3.49 g/cm³", "Neighbours: Cs has 9 O (8 at 3.04 to 3.35 and 1 at 3.80 Å) and 1 V at 3.79 Å [3 more O at 4.43 to 4.50 Å]. V has 4 O (1 at 1.62, 1 at 1.63 and 2 at 1.79 Å) [VO₄ tetrahedron, uneven bonds, angles 105 to 112°]. O1 has 2 V at 1.79 Å (152° apart) and 2 Cs at 3.26 Å. O2 has 1 V at 1.63 Å and 4 Cs (1 at 3.24, 2 at 3.35 and 1 at 3.80 Å). O3 has 1 V at 1.62 Å and 3 Cs (1 at 3.04 and 2 at 3.33 Å). The shortest V–V distance is 3.47 Å.", "Formation energy: −2.454 eV per atom, from bcc Cs (space group Im-3m), bcc V (space group Im-3m) and O₂ molecules.", "Magnetism: no moments.", "r²SCAN had relaxed the crystal to 19.42 Å³ per atom.", "Band gap (PBE0): 5.50 eV, indirect, from a point near k = (0.5, 0, 0.43) to Γ. The least direct gap is 5.55 eV, at Γ. On this structure r²SCAN's gap is 3.51 eV, and its least direct gap is 3.56 eV. Here k is in the reciprocal axes of the conventional cell."]}, "run_times": {"this_calculation": ["r²SCAN single point, 4 runs (20 atoms): from 7 s (8 k-points) to 21 s (100 k-points) on 4 vCPUs (AMD EPYC), summing to 68 s.", "r²SCAN relaxation (20 atoms, 24 k-points, 8 steps): 7 s on 16 vCPUs (AMD EPYC).", "PBE0 relaxation, 2 runs (20 atoms, 8 k-points): 39 s (2 steps) and 99 s (11 steps) on 16 vCPUs.", "r²SCAN single point with band energies (20 atoms, 24 k-points, bands at 57 k-points): 12 s on 16 vCPUs (AMD EPYC).", "r²SCAN single point with band energies, 2 runs (20 atoms, 24 k-points): 10 s (bands at 6 k-points) and 11 s (bands at 9 k-points) on 4 vCPUs (AMD EPYC).", "PBE0 single point with band energies (20 atoms, 18 k-points, bands at 1 k-point): 30 s on 16 vCPUs (Intel Xeon).", "Together these used 56 vCPU-minutes."]}}